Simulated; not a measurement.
{"formula": "Y3Ag4AlS8", "space_group": "C2/m", "property": "electric field gradients and quadrupole couplings", "method": {"name": "r²SCAN+rVV10", "program": "dft", "known_error": "In our tests on 74 crystals, 83 quadrupole couplings of various elements lay typically 10% from the measured ones, and within 25% four times in five, though small ones can be far off."}, "notes": ["The gradients are for atoms at rest. Vzz is the tensor's principal value of largest size. A coupling is the size of eQVzz/h, for the isotope's tabulated quadrupole moment Q (Stone, IAEA, INDC(NDS)-0833, 2021). A site's number counts its element's sites in the structure's order.", "The remaining notes are on the crystal's structure and ground state.", "r²SCAN+rVV10 puts Cu's and Ag's filled d levels too high, so such a compound's gap is typically 0.6 to 1.1 eV too narrow, and can close."], "caution": "Some of these results are doubtful; see the notes after them.", "structure": {"cell": {"a": 13.589, "b": 7.787, "c": 8, "beta": 128.98}, "sites": [["Ag", "2a", 0, 0, 0], ["Ag", "2b", 0, 0.5, 0], ["Ag", "4e", 0.25, 0.25, 0], ["Y", "2c", 0, 0, 0.5], ["Y", "4f", 0.25, 0.25, 0.5], ["Al", "2d", 0, 0.5, 0.5], ["S", "4i", 0.2371, 0, 0.2475], ["S", "4i", 0.2531, 0, 0.7388], ["S", "8j", 0.0051, 0.2806, 0.7173]], "relaxed_in": "r²SCAN+rVV10", "starting_structure": "a calculated one from the Alexandria database"}, "values": {"sites": {"Ag1": {"Vzz_1e21_V_per_m2": -13.8, "asymmetry": 0.12}, "Ag2": {"Vzz_1e21_V_per_m2": -6.01, "asymmetry": 0.87}, "Ag3": {"Vzz_1e21_V_per_m2": -6.72, "asymmetry": 0.49}, "Y1": {"Vzz_1e21_V_per_m2": 6.02, "asymmetry": 0.14}, "Y2": {"Vzz_1e21_V_per_m2": 3.75, "asymmetry": 0.05}, "Al": {"Vzz_1e21_V_per_m2": 4.4, "asymmetry": 0.08, "Vzz_axis": "at 90° to its shortest bond (to S)", "isotope": "27Al", "quadrupole_coupling_size_MHz": 15.6, "highest_NQR_line_MHz": 4.68}, "S1": {"Vzz_1e21_V_per_m2": 7.04, "asymmetry": 0.18, "isotope": "33S", "quadrupole_coupling_size_MHz": 11.8, "highest_NQR_line_MHz": 5.94}, "S2": {"Vzz_1e21_V_per_m2": -1.56, "asymmetry": 0.8, "isotope": "33S", "quadrupole_coupling_size_MHz": 2.62, "highest_NQR_line_MHz": 1.44}, "S3": {"Vzz_1e21_V_per_m2": 4.47, "asymmetry": 0.65, "isotope": "33S", "quadrupole_coupling_size_MHz": 7.5, "highest_NQR_line_MHz": 4.01}}}, "ground_state": {"method": "r²SCAN+rVV10", "program": "dft", "energy_above_hull_meV_per_atom": 89, "magnetic_order": "none"}, "notes_on_the_results": {"notes": ["By Löwdin's projections, Al's p orbital along the axis of Vzz holds 0.47 electrons, and the two across it 0.58 each on average. These counts move charge from anions to cations, so they compare only between sites with like neighbours, and to about 0.03 electron. In our tests an imbalance of under 0.2 electron followed the gradient poorly.", "Where the asymmetry is near 1, Vzz's sign and axis say little.", "The remaining notes are on the crystal's structure and ground state.", "The crystal's relaxation moved far from the starting structure."]}, "run_times": {"this_property": ["r²SCAN+rVV10 single point with electric field gradients (16 atoms, 5×5×5 k-mesh): 11 s on 16 vCPUs (AMD EPYC).", "r²SCAN+rVV10 single point (16 atoms, 5×5×5 k-mesh): 15 s on 16 vCPUs (AMD EPYC).", "Together these used 6.9 vCPU-minutes."]}}